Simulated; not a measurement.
{"formula": "Mn3GeO4", "space_group": "Pmn2_1", "property": "band gap and magnetic moments under pressure", "method": {"name": "r²SCAN+U (U = 1.7 eV on Mn), from cells of slightly less and more volume with the shape and atoms relaxed, at 0 K", "program": "dft", "known_error": "In our tests of r²SCAN on nine mostly stiff crystals without moments, the gap's dE/d ln V was on average 1.0 eV from the measured one and its dE/dP 7 meV per GPa, though a soft crystal's error per GPa can be many times that, and those tests say nothing of a magnet's slopes."}, "notes": ["The remaining notes are on the crystal's structure and ground state.", "A non-collinear magnetic order, of which none was calculated, may be lower.", "In our tests on oxides, the gap in r²SCAN with a U missed measured ones by 0.5 eV on average, and was about as often too wide as too narrow.", "r²SCAN+U can choose the wrong magnetic order, or give one to a crystal that really has none."], "caution": "Some of these results are doubtful; see the notes after them.", "values": {"gap_slope_with_pressure_meV_per_GPa": -25.9, "gap_slope_with_log_volume_eV": 2.25, "least_direct_gap_slope_with_log_volume_eV": null, "log_moment_slope_with_log_volume": 0.16, "hydrostatic_bulk_modulus_GPa": 86.8}, "structure": {"cell": {"a": 6.471, "b": 5.523, "c": 6.186}, "sites": [["Mn", "2a", 0, 0.1713, 0], ["Mn", "4b", 0.2373, 0.34, 0.4937], ["Ge", "2a", 0, 0.8338, 0.5265], ["O", "2a", 0, 0.1529, 0.6556], ["O", "2a", 0, 0.8241, 0.0289], ["O", "4b", 0.2399, 0.6749, 0.6531]], "relaxed_in": "r²SCAN+U (U = 1.7 eV on Mn)", "starting_structure": "a calculated one from the Alexandria database"}, "ground_state": {"method": "r²SCAN+U", "program": "dft", "energy_above_hull_meV_per_atom": 177, "band_gap_eV": 1.92, "magnetic_order": "antiferromagnetic"}, "notes_on_the_results": {"notes": ["With 2% less and more volume (steps of 0.02 in ln V), and the shape and atoms relaxed, in the same magnetic order, the pressure changes by +1.75 and −1.72 GPa, which is a bulk modulus of 86.8 GPa. Each 1% of volume changes a by 0.35%, b by 0.37% and c by 0.28%.", "The r²SCAN+U gap changes by −47 meV when squeezed and by +43 meV when stretched, so dE/d ln V is 2.25 eV and dE/dP is −25.9 meV per GPa.", "The least direct gap changes by −40 meV when squeezed and by +26 meV when stretched. Those make no single slope. The squeezed side alone gives a dE/d ln V of 1.99 eV and the stretched side 1.28, and neither counts as a result.", "The integral of the spin density's size, which is 1.78 μB per atom, changes by −0.31% when squeezed and by +0.31% when stretched, so d ln m/d ln V is 0.16.", "The remaining notes are on the crystal's structure and ground state.", "In its magnetic order, a distortion shifts atoms by up to 0.05 Å, which is averaged out in the structure that is given."]}, "run_times": {"this_property": ["r²SCAN+U relaxation in a fixed cell, 9 runs (32 atoms, 100 k-points, spin-polarised): from 97 s (2 steps) to 4.2 min (5 steps) on 16 vCPUs (AMD EPYC), summing to 22 min.", "r²SCAN+U single point with band energies, 3 runs (32 atoms, 100 k-points, bands at 30 k-points, spin-polarised): 60 to 69 s each on 16 vCPUs (AMD EPYC), summing to 3.3 min.", "Together these used 6.7 vCPU-hours."]}}